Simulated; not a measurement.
{"formula": "Li2AgBr3", "space_group": "Imm2", "property": "orbital make-up of the electronic states", "method": {"name": "r²SCAN+rVV10, with Löwdin's projections of the states", "program": "our DFT code", "known_error": "In our tests on 61 crystals, our DFT code and VASP agreed within 0.05 eV on a centre and 1 point on a share nine times in ten, but another choice of orbitals often changes a share by 10 to 60% of itself, and typically moves a centre by 0.1 eV, or by 0.3 for an early metal's d and 0.7 for a metal's p."}, "notes": ["Our DFT code projects the states on free atoms' orbitals, made orthogonal by Löwdin's method, and our own script averages over energy, so counts and shares are approximate.", "A shell's centre is the mean energy of the middle 80% of its filled states, over all its element's atoms, and its marks are the means around their 10% and 90% points. Its count includes its share of the bonds, so a formally empty shell has one too.", "Energies are from the valence-band top, and states are counted down to −12 eV, or −17 for Br 4p. A shell may have gaps between its marks, so its centre is a mean and needn't be a level. Weight in a distant band can pull a mark far out, and the centre too.", "The shares of the highest filled and the lowest empty state are means over any states that are degenerate with them. Those within 0.3 eV can differ, since a flatter band nearby can outweigh that state.", "These states are calculated without spin–orbit coupling, which would split Br 4p.", "The remaining notes are on the crystal's structure and ground state.", "r²SCAN+rVV10 puts Cu's and Ag's filled d levels too high, so such a compound's gap is typically 1 to 2 eV too narrow, and can close."], "caution": "Some of these results are doubtful; see the notes after them.", "structure": {"cell": {"a": 4.166, "b": 12.564, "c": 5.942}, "sites": [["Li", "4d", 0, 0.3314, 0], ["Ag", "2a", 0, 0, 0.0125], ["Br", "2b", 0, 0.5, 0.2227], ["Br", "4d", 0, 0.1765, 0.2655]], "relaxed_in": "r²SCAN+rVV10", "starting_structure": "a calculated one from the Alexandria database"}, "values": {"filled_shells": {"Ag 4d": {"electrons_per_atom": 9.9, "centre_eV": -1.85, "lower_mark_eV": -3.2, "upper_mark_eV": -0.5}, "Br 4p": {"electrons_per_atom": 5.7, "centre_eV": -2.17, "lower_mark_eV": -3.3, "upper_mark_eV": -0.5}}, "shares_within_0.3_eV_of_the_valence_band_top_percent": {"Br 4p": 57, "Ag 4d": 41, "the rest": 1}, "shares_within_0.3_eV_of_the_conduction_band_bottom_percent": {"Br 4p": 8, "the rest": 92}, "shares_of_the_highest_filled_state_percent": {"Br 4p": 61, "Ag 4d": 39, "the rest": 1}, "shares_of_the_lowest_empty_state_percent": {"Br 4p": 5, "the rest": 95}}, "ground_state": {"method": "r²SCAN+rVV10", "program": "our DFT code", "energy_above_hull_meV_per_atom": 35, "magnetic_order": "none"}, "notes_on_the_results": {"notes": ["The rest of the states lies in shells that aren't named, such as most elements' outer s, or in no orbital, as between the atoms. At the conduction-band bottom it is so large that the named shells are a poor description. Most metals' empty p shells aren't projected on, so their neighbours' counts and shares take in part of that weight."]}, "run_times": {"this_property": ["Our DFT code, r²SCAN+rVV10 single point with density of states (6 atoms, 7×7×7 k-mesh, 14×14×14 k-mesh for the density of states): 27 s on 16 vCPUs (Intel Xeon)."]}}